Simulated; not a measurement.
{"formula": "Ba3Mg4In2", "space_group": "C2/m", "property": "Bader charges", "method": {"name": "r²SCAN, with Bader's analysis of an all-electron density by linearised augmented plane waves (LAPW), on the structure that was relaxed by PAW", "program": "The DFT code, after a first analysis in the DFT code", "known_error": "LAPW is used since a first analysis by PAW showed a very flat density between the atoms. There a small change of the density can create, remove or multiply the electrons outside the atoms, and the DFT code warns that even a small error or strain can change an atom's charge by over 1 e. We give no figure for LAPW's own error, and these values are for one functional, one volume and one k-mesh, and for its default basis. A larger basis can still change or remove a faint maximum."}, "notes": ["Sites are numbered by element in the order of the structure's list, and are given only where an element's atoms differ by 0.05 e or more.", "A Bader charge is not an oxidation state: in a salt it's usually smaller, and in an alloy it also counts how the atoms share the space.", "Our own script averages the atoms' charges, and gives any maximum of the density on a bond between two like atoms of a non-metal or metalloid to those atoms.", "Electrons between the atoms, as in an electride, count as an atom's unless the density has a maximum there."], "values": {"mean_charges_e": {"Ba": 1.08, "Mg": 0.28, "In": -2.18}, "charges_of_unlike_sites_e": {"Ba1": 1.0, "Ba2": 1.12, "Mg1": 0.44, "Mg2": 0.12}, "mean_basin_volumes_Å3": {"Ba": 32.4, "Mg": 26.5, "In": 56.4}}, "structure": {"cell": {"a": 12.62, "b": 5.348, "c": 10.254, "beta": 114.08}, "sites": [["Ba", "2a", 0, 0, 0], ["Ba", "4i", 0.3216, 0, 0.3488], ["Mg", "4i", 0.0329, 0, 0.366], ["Mg", "4i", 0.3047, 0, 0.9662], ["In", "4i", 0.4223, 0, 0.7489]], "relaxed_in": "r²SCAN", "starting_structure": "a calculated one from the Alexandria database"}, "ground_state": {"method": "r²SCAN", "program": "dft", "energy_above_hull_meV_per_atom": 82, "magnetic_order": "none"}, "notes_on_the_results": {"notes": ["LAPW finds no maxima of the density that belong to no atom, but a small change of the density could create some.", "A run by PAW on the same build, with a cutoff of 700 eV, has no electrons outside the atoms, and the same charges within 0.01 e."]}, "run_times": {"this_property": ["r²SCAN single point with Bader charges (9 atoms, 288 k-points): 14 s on 16 vCPUs (AMD EPYC).", "r²SCAN all-electron LAPW single point with Bader charges (9 atoms, 288 k-points): 2.9 min on 4 vCPUs (Intel Xeon).", "r²SCAN single point with Bader charges (9 atoms, 288 k-points, 700 eV cutoff): 48 s on 4 vCPUs (Intel Xeon).", "Together these used 19 vCPU-minutes."]}}